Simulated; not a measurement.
{"formula": "Na4Np3VS8", "space_group": "R-3m", "property": "orbital make-up of the electronic states", "method": {"name": "r²SCAN, with Löwdin's projections of the states", "program": "our DFT code", "known_error": "In our tests on 61 crystals, our DFT code and VASP agreed within 0.05 eV on a centre and 1 point on a share nine times in ten, but another choice of orbitals often changes a share by 10 to 60% of itself, and typically moves a centre by 0.1 eV, or by 0.3 for an early metal's d and 0.7 for a metal's p."}, "notes": ["Our DFT code projects the states on free atoms' orbitals, made orthogonal by Löwdin's method, and our own script averages over energy, so counts and shares are approximate.", "A shell's centre is the mean energy of the middle 80% of its filled states, over all its element's atoms, and its marks are the means around their 10% and 90% points. Its count includes its share of the bonds, so a formally empty shell has one too.", "Energies are from the Fermi level, and states are counted down to −12 eV, or −17 for Np 6d, V 3d and S 3p. A shell may have gaps between its marks, so its centre is a mean and needn't be a level. Weight in a distant band can pull a mark far out, and the centre too.", "In reality the 5f states of Np are much changed by spin–orbit coupling and by correlation, which are left out, so their figures are only a rough guide.", "Densities of states are of both spins, and are converged to about 5%, except beside narrow peaks and in dips. Those at the Fermi level are averaged over about 0.1 eV, so beside a steep edge they take in its tail.", "The rest of the states lies in shells that aren't named, such as most elements' outer s, or in no orbital, as between the atoms. Most metals' empty p shells aren't projected on, so their neighbours' counts and shares take in part of that weight.", "The d shell of Np is wide enough to take in part of the neighbours' states, so its weight in the filled states and at the Fermi level can be too high.", "The remaining notes are on the crystal's structure and ground state.", "A partly filled 5f shell has several states in r²SCAN, and a calculation can end in one that is up to 0.1 eV per atom above the lowest, with another gap and another ranking of the magnetic orders.", "The ground state's moments on neptunium are the spins alone, without the orbital moments that spin–orbit coupling brings. The real moments on neptunium, and their order, may be quite different, or they may vanish.", "Without a U, r²SCAN can turn an insulating sulfide or selenide with moments into a metal, as r²SCAN did GaV₄S₈ in our tests, though most such metals had no gap in HSE06 either.", "r²SCAN can give a metal moments that are too large, or that the real one lacks, and can choose the wrong order."], "caution": "The crystal's structure or ground state is in some doubt; see the notes after the results.", "values": {"filled_shells": {"Np 6d": {"electrons_per_atom": 2.1, "centre_eV": null, "lower_mark_eV": null, "upper_mark_eV": -2.4}, "Np 5f": {"electrons_per_atom": 4.1, "centre_eV": -0.93, "lower_mark_eV": -2.6, "upper_mark_eV": -0.4}, "V 3d": {"electrons_per_atom": 3.7, "centre_eV": -0.99, "lower_mark_eV": -3.5, "upper_mark_eV": -0.3}, "S 3p": {"electrons_per_atom": 4.8, "centre_eV": -3.18, "lower_mark_eV": -4.4, "upper_mark_eV": -2.2}}, "states_at_the_fermi_level_per_eV_per_atom": 0.17, "mean_states_per_eV_per_atom_in_ranges_from_the_fermi_level": {"−1.5 to 0 eV": 0.58, "−0.3 to 0 eV": 0.38, "0 to 0.3 eV": 0.21, "0 to 1.5 eV": 0.37}, "shares_at_the_fermi_level_percent": {"Np 5f": 75, "S 3p": 14, "Np 6d": 8, "V 3d": 1, "the rest": 2}, "states_at_the_fermi_level_per_eV_per_atom_of_its_element": {"Np 6d": 0.076, "Np 5f": 0.69, "V 3d": 0.018, "S 3p": 0.049}}, "structure": {"cell": {"a": 7.895, "c": 19.971}, "sites": [["Na", "3a", 0, 0, 0], ["Na", "9e", 0.5, 0, 0], ["Np", "9d", 0.5, 0, 0.5], ["V", "3b", 0, 0, 0.5], ["S", "6c", 0, 0, 0.2453], ["S", "18h", 0.1607, 0.8393, 0.5751]], "relaxed_in": "r²SCAN", "starting_structure": "a calculated one from the Alexandria database"}, "ground_state": {"method": "r²SCAN", "program": "our DFT code", "energy_above_hull_meV_per_atom": 20, "magnetic_order": "ferrimagnetic", "kind_of_order_is_decided_in_this_method": false}, "notes_on_the_results": {"notes": ["Part of Np 6d lies far down, among the s bands, which pull its lower mark down to −12.9 eV, and can pull its centre too, which comes out at −4.99 eV, so neither is given as a value.", "Within 1.5 eV of the Fermi level the density of states, per eV and atom and averaged over about 0.1 eV, is highest (1.18) at −0.85 eV. It stays above half of that from −1.03 to −0.23 eV. Unaveraged, it is under 0.002, as in a gap or a very light band, from about −1.93 to −1.08 eV.", "The remaining notes are on the crystal's structure and ground state.", "The magnetic order is undecided, since the lowest states are too close to rank with confidence.", "The ground state's Fermi level lies about 0.3 eV below a gap of about 0.5 eV, with 1 hole between them for every 16 atoms. r²SCAN puts the filled 5f levels of neptunium too high and the empty ones too low, which can close a gap, and then makes its magnetic order unreliable."]}, "run_times": {"this_property": ["Our DFT code, r²SCAN single point with density of states (16 atoms, 6×6×6 k-mesh, 10×10×10 k-mesh for the density of states, spin-polarised): 2.2 min on 16 vCPUs (Intel Xeon)."]}}